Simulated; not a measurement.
{"formula": "In2Te3", "space_group": "Imm2", "property": "the gap and the moments in a hybrid functional", "method": {"name": "a hybrid functional, starting from the crystal as relaxed in r²SCAN+rVV10", "program": "dft", "settings": {"hybrid": "r2SCAN0"}, "run_in": "r²SCAN0", "as_run": ["The DFT code calculated the crystal as relaxed in r²SCAN+rVV10, with no atom moved, in r²SCAN0, which has 25% exact exchange at every range, with the rest of exchange and correlation from r²SCAN."], "in_general": "Bands and any moments are made self-consistent in the hybrid from the ground state's magnetic order, with atoms held and without spin–orbit coupling. The less a crystal screens, the more exact exchange it needs. In our tests against 125 nonmagnetic solids' measured gaps, HSE06 was mostly nearer where PBE0 gave under 5 eV, which averaged 0.5 too wide. PBE0 was nearer above. Beyond 6.5 eV both fell short. The DFT code gives the levels and the moments, and our own scripts find the band edges among them.", "caveats": ["Spin–orbit coupling, which is left out, may narrow this gap. In our tests on 257 tellurides, pooled over methods from PBE and r²SCAN to hybrids and G₀W₀, it took 0.2 eV off the gap in the median, and up to 0.6.", "The real crystal is zinc blende with a third of its In sites empty, at random or in a large superstructure. This is a small ordered model of it, in Imm2."]}, "notes": ["The DFT code calculated the crystal as relaxed in r²SCAN+rVV10, with no atom moved, in r²SCAN0, which has 25% exact exchange at every range, with the rest of exchange and correlation from r²SCAN."], "values": {"band_gap_by_r²SCAN0_in_eV": 1.78}, "structure": {"cell": {"a": 4.377, "b": 13.18, "c": 6.246}, "sites": [["In", "4d", 0, 0.16, 0], ["Te", "2a", 0, 0, 0.2784], ["Te", "4d", 0, 0.3502, 0.2086]], "relaxed_in": "r²SCAN+rVV10", "starting_structure": "a calculated one from the Materials Project"}, "notes_on_the_results": {"notes": ["Band gap (r²SCAN0): 1.78 eV, indirect, from the zone-boundary point k = (0, 1, 0) to Γ. The least direct gap is 1.82 eV, at Γ. Spin–orbit coupling, which is left out, may narrow this gap. In our tests on 257 tellurides, pooled over methods from PBE and r²SCAN to hybrids and G₀W₀, it took 0.2 eV off the gap in the median, and up to 0.6. r²SCAN+rVV10's own gap is 0.56 eV, and its least direct gap is 0.61 eV. Here k is in the reciprocal axes of the conventional cell."]}, "run_times": {"this_calculation": ["r²SCAN0 single point (5 atoms, 72 k-points): 18 s on 16 vCPUs (AMD EPYC).", "r²SCAN0 single point with band energies (5 atoms, 72 k-points, bands at 3 k-points): 41 s on 16 vCPUs (AMD EPYC).", "Together these used 16 vCPU-minutes."]}}